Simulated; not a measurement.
{"formula": "RbKMgCl4", "space_group": "I4mm", "property": "orbital make-up of the electronic states", "method": {"name": "r²SCAN+rVV10, with Löwdin's projections of the states", "program": "our DFT code", "known_error": "In our tests on 61 crystals, our DFT code and VASP agreed within 0.05 eV on a centre and 1 point on a share nine times in ten, but another choice of orbitals often changes a share by 10 to 60% of itself, and typically moves a centre by 0.1 eV, or by 0.3 for an early metal's d and 0.7 for a metal's p."}, "notes": ["Our DFT code projects the states on free atoms' orbitals, made orthogonal by Löwdin's method, and our own script averages over energy, so counts and shares are approximate.", "A shell's centre is the mean energy of the middle 80% of its filled states, over all its element's atoms, and its marks are the means around their 10% and 90% points. Its count includes its share of the bonds, so a formally empty shell has one too.", "Energies are from the valence-band top, and states are counted down to −17 eV. A shell may have gaps between its marks, so its centre is a mean and needn't be a level. Weight in a distant band can pull a mark far out, and the centre too.", "The shares of the highest filled and the lowest empty state are means over any states that are degenerate with them. Those within 0.3 eV can differ, since a flatter band nearby can outweigh that state.", "These states are calculated without spin–orbit coupling, which would split Rb 4p.", "The remaining notes are on the crystal's structure and ground state.", "The gap of a halide in r²SCAN+rVV10 is typically 25 to 35% too narrow, by our tests."], "caution": "Some of these results are doubtful; see the notes after them.", "values": {"filled_shells": {"Rb 4p": {"electrons_per_atom": 6.0, "centre_eV": -8.39, "lower_mark_eV": -8.4, "upper_mark_eV": -8.4}, "K 3p": {"electrons_per_atom": 6.0, "centre_eV": -11.41, "lower_mark_eV": -11.4, "upper_mark_eV": -11.4}, "Cl 3p": {"electrons_per_atom": 5.8, "centre_eV": -1.12, "lower_mark_eV": -2.7, "upper_mark_eV": -0.2}}, "shares_within_0.3_eV_of_the_valence_band_top_percent": {"Cl 3p": 99, "the rest": 1}, "shares_within_0.3_eV_of_the_conduction_band_bottom_percent": {"Cl 3p": 2, "the rest": 98}, "shares_of_the_highest_filled_state_percent": {"Cl 3p": 100}, "shares_of_the_lowest_empty_state_percent": {"the rest": 100}}, "structure": {"cell": {"a": 4.922, "c": 15.826}, "sites": [["Rb", "2a", 0, 0, 0], ["K", "2a", 0, 0, 0.2849], ["Mg", "2a", 0, 0, 0.643], ["Cl", "2a", 0, 0, 0.484], ["Cl", "2a", 0, 0, 0.8006], ["Cl", "4b", 0, 0.5, 0.1453]], "relaxed_in": "r²SCAN+rVV10", "starting_structure": "a calculated one from the Alexandria database"}, "ground_state": {"method": "r²SCAN+rVV10", "program": "our DFT code", "energy_above_hull_meV_per_atom": 11, "magnetic_order": "none"}, "notes_on_the_results": {"notes": ["The highest energy at which Rb 4p holds most of the states is −8.34 eV, and the next band begins 4.15 eV above that. The highest energy at which K 3p holds most of the states is −11.34 eV, and the next band begins 2.90 eV above that.", "The rest of the states lies in shells that aren't named, such as most elements' outer s, or in no orbital, as between the atoms. At the conduction-band bottom it is so large that the named shells are a poor description. Most metals' empty p shells aren't projected on, so their neighbours' counts and shares take in part of that weight."]}, "run_times": {"this_property": ["Our DFT code, r²SCAN+rVV10 single point with density of states (7 atoms, 6×6×6 k-mesh, 12×12×12 k-mesh for the density of states): 26 s on 16 vCPUs (Intel Xeon)."]}}